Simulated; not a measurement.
{"formula": "Cs3La2AcS6", "space_group": "C2/m", "property": "band gap", "method": {"name": "HSE06, without phonons or spin–orbit coupling, but for the values that name the coupling", "program": "dft", "known_error": "In our tests on 150 semiconductors to which it gave 1 to 4 eV, HSE06 missed the measured gap by 0.3 eV on average, and was up to about 1 eV too narrow in ionic ones."}, "notes": ["HSE06's band edges were sought on its k-mesh, at points where the ground state's bands lie at or near their edges, and where its own levels pointed to a narrower gap. So a place that symmetry doesn't fix is usually taken from those bands, and is only rough.", "The change that spin–orbit coupling makes to the gap is from HSE06 made self-consistent with it.", "In our tests on 16 gaps under 4 eV, HSE06 with the coupling was 0.2 eV narrower than measured on average, and it can be 1 eV narrower in an ionic crystal.", "Coordinates of k are in the reciprocal axes of the conventional cell."], "structure": {"cell": {"a": 7.547, "b": 13.071, "c": 8.425, "beta": 107.39}, "sites": [["Cs", "2a", 0, 0, 0], ["Cs", "4g", 0, 0.3345, 0], ["La", "4h", 0, 0.1668, 0.5], ["Ac", "2d", 0, 0.5, 0.5], ["S", "4i", 0.2227, 0, 0.6907], ["S", "8j", 0.2343, 0.3296, 0.6914]], "relaxed_in": "r²SCAN+rVV10", "starting_structure": "a calculated one from the Alexandria database"}, "values": {"band_gap_eV": 3.41, "gap_type": "indirect", "valence_top_at": "Γ", "conduction_bottom_at": "zone-boundary point k = (0, 1, 0)", "least_direct_gap_eV": 3.49, "least_direct_gap_at": "near k = (0.52, 0.35, −0.49)", "band_gap_with_spin_orbit_eV": 3.34, "least_direct_gap_with_spin_orbit_eV": 3.44}, "ground_state": {"method": "r²SCAN+rVV10", "program": "dft", "energy_above_hull_meV_per_atom": 4, "band_gap_eV": 2.82, "band_gap_with_spin_orbit_eV": 2.78, "magnetic_order": "none"}, "run_times": {"this_property": ["HSE06 single point with band energies, 2 runs (12 atoms): 15 s (12 k-points, bands at 1 k-point) and 25 s (3×3×3 k-mesh, bands at 8 k-points) on 16 vCPUs.", "HSE06+SOC single point with band energies (12 atoms, 12 k-points, bands at 1 k-point): 5.7 min on 32 vCPUs (Intel Xeon).", "Together these used 3.2 vCPU-hours."]}}